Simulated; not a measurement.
{"formula": "Ti2PtN", "space_group": "R-3m", "property": "optical response and colour of a metal", "method": {"name": "r²SCAN", "program": "dft", "known_error": "In our tests on 21 metals, its reflectance near 633 nm missed the measured one by 4 percentage points in the median, but by 19 to 28 in copper, TiN and AuAl₂, and in an earlier test by 38 in VN."}, "notes": ["The spectrum is that of independent particles, without local fields or spin–orbit coupling. The free electrons' damping isn't calculated, but taken as 0.1 eV. The transitions between bands are smeared by 0.1 eV, and their lifetimes, which would smooth peaks and dips, are left out.", "A reflectance is a flat surface's at normal incidence, and the colour is that of its mirror reflection in daylight. They and ε are means over polarisations. The film is free-standing and has that mean ε, and the sunlight is AM1.5G. The sphere is far smaller than the wavelength, and a value for a range is a mean over photon energy. The dip is the lowest clear local minimum from 390 to 750 nm, and its place is only rough.", "The lowest plasmon is taken as the first energy at which ε₁ rises through zero with an ε₂ under 2, or under 5 if that zero is sharp. The strongest peak of energy loss can lie far higher. Over 8 eV ε₁ often grazes zero, so the plasmon can be many eV wide, and another zero could have counted. Its energy hasn't been tested against measurement."], "values": {"unscreened_plasma_energy_of_free_electrons_eV": 4.43, "least_unscreened_plasma_energy_over_polarisations_eV": 2.31, "polarisation_of_plasmon_and_onset": "across c", "lowest_plasmon_eV": 11.42, "interband_onset_eV": null, "reflectance_percent": {"450 nm": 49, "550 nm": 44, "633 nm": 57, "650 nm": 59}, "permittivity_at_633_nm": {"ε1": -5.3, "ε2": 15}, "dip_in_reflectance": {"wavelength_nm": 540, "reflectance_percent": 44}, "interband_ε2": {"0.5 eV": 63, "0.75 eV": 70, "1 eV": 47, "1.25 eV": 27, "1.5 eV": 25, "2 eV": 15, "3 eV": 17, "5 eV": 9.4}, "plasmonic_quality_−ε1/ε2_at_633_nm": 0.34, "colour_CIELAB": {"L*": 75, "a*": 8, "b*": -1, "C*": 8}, "sunlight_absorbed_by_an_opaque_piece_percent": 39, "daylight_through_a_10_nm_film_percent": 31, "width_of_hyperbolic_range_eV": 0.0, "absorption_of_a_small_sphere_in_water_um2_per_um3": {"400 to 700 nm": 15, "700 to 1350 nm": 4.5}, "mean_interband_ε2_from_800_to_2500_nm": 46}, "structure": {"cell": {"a": 2.955, "c": 20.099}, "sites": [["Ti", "6c", 0, 0, 0.2249], ["Pt", "3a", 0, 0, 0], ["N", "3b", 0, 0, 0.5]], "relaxed_in": "r²SCAN", "starting_structure": "a calculated one from the Alexandria database"}, "ground_state": {"method": "r²SCAN", "program": "dft", "energy_above_hull_meV_per_atom": 78, "magnetic_order": "none"}, "notes_on_the_results": {"notes": ["The free electrons' plasma energy is 4.43 eV (5.2 across c and 2.3 along c). The plasmon is given for light polarised across c, where the crystal conducts best. That polarisation's ε₁ first rises through zero at 2.18 eV, but with an ε₂ of 13 that is too damped to count as a plasmon. The lowest zero that is sharp, or has little loss, is the plasmon at 11.42 eV.", "Up to 8 eV, the mean ε₂ of the transitions between bands has local peaks of 18 at 2.9 eV and 12 at 4.7 eV. For light polarised across c, the ε₂ of the transitions between bands is already over 1 at 0.3 eV, the lowest energy that is looked at, so no onset is given. A clear window, in which it stays under 1 just above the plasmon, is looked for only where the plasmon lies under 5 eV.", "At 633 nm, depending on the polarisation, it reflects 54% across c and 63% along c, a contrast of 10 points by the unrounded values.", "Between 0.5 and 5 eV, a small sphere of it in water absorbs with its most prominent peak at 2.20 eV, where its cross-section for each volume is 18 μm² per μm³ and ε is −2.1 + 12i for the polarisation that absorbs most. By 5 eV that cross-section has risen further, to 53. The sphere's plasmon needs ε₁ near −3.5 and a small ε₂.", "From 0.3 eV, the lowest energy that is looked at, to 1.59 eV, ε₁ is negative for one polarisation and positive for another, and that is the widest of several such stretches. But to count as hyperbolic it has to be larger in size than ε₂ in both, and no such range is 0.05 eV wide. Within that stretch it comes nearest at 0.46 eV, where ε is −74 + 105i across c and 28 + 40i along c.", "The remaining notes are on the crystal's structure and ground state.", "Another structure of this formula, one from Alexandria in space group Cmcm, lies 57 meV per atom below the crystal."]}, "run_times": {"this_property": ["r²SCAN single point with independent-particle optics (4 atoms, 1,350 k-points, 56 bands, k·p interpolation between the k-points): 42 s on 4 vCPUs (Intel Xeon)."]}}